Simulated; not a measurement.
{"what": "The least recoil energy that knocks F off a surface, as in sputtering and in the ion step of plasma atomic layer etching", "surface": "bare Mo(100), then modified (added F: 4 in the cell, or 5.1 per nm²)", "kick": "It's given to the F atom, along the outward normal.", "series": "Other records change the material, its ending, the modifier, its coverage, the kicked atoms or the angle.", "method": "Born–Oppenheimer molecular dynamics in plane-wave PAW DFT, with r²SCAN in VASP, a cutoff of 400 eV and no dipole correction. It has a shifted 2×2 mesh, Gaussian smearing of 0.2 eV, whose free energy it follows, and the PAW files F and Mo.", "search": "The kicked atoms are given one common velocity, and the rest start still, at 0 K. Velocity Verlet moves them on VASP's forces, with no thermostat and a time step that keeps each move under about 0.1 Å. As bonds stretch, the electrons are solved again from spin-polarised starts, and a lower state is taken. A trial near the threshold then goes back to about where that state became the lower. The energy that it still gains is added to the outward motion of the kicked atoms and their ligands. A trial ends once the leading atom has turned back, or has come clear, with whatever it carries, by 2.5 Å more than the covalent radii's sum and at least 4 Å, or by 0.8 Å less once it's over the whole slab and pulled by under 0.2 eV/Å. One that does neither in 1.6 ps or 700 steps, or that nears the slab's next image, counts as not leaving. One that is clear counts as leaving if it has energy to spare. That is its kinetic energy along the normal, less the binding that remains and the numerical drift of the total energy, of which a hot molecule, or one with atoms that weren't kicked, is charged only its rise's share. The binding comes from the slab and the fragment calculated apart, each neutral and as it stands. Kicks are tried until one that takes it off and one that doesn't lie within 6%. That assumes that a stronger kick never does less, which can fail where the atom runs into others or can take them with it. Where that seemed likely, a weaker kick was tried too.", "limits": "This is one site and one direction, and counts only the first flight. What leaves is taken to be neutral, and the electrons stay in their lowest state that was found. Their total spin is free to change, which a real flight may be too quick for, and would then cost more. There are no vibrations, which would spread the threshold, and no spin–orbit coupling, which would lower it for a heavy open-shell atom. It isn't the ion energy at which sputtering begins, since an ion passes on only part of its energy, and that has to be turned outwards.", "check_against_measurements": "Three thresholds in r²SCAN were checked against electron-beam damage. A threshold's largest part is the energy to free an atom, which was checked by 24 elements' cohesive energies, without zero-point or spin–orbit terms. In r²SCAN those are a mean of 0.36 eV (6%) off, and the differences between elements 0.51 eV (25%), of which 94% have the right sign. The three thresholds meet the marks that were set beforehand, but those differences miss theirs, of 20%, so a comparison between elemental solids is rough. Its bonds to other elements weren't checked.", "slab": "Mo₅₆F₄, over 79 Å². The slab was cut from the bulk crystal, with 7 atomic layers. The lowest 2 are held at the bulk's places. The modified layer is the lowest, in r²SCAN+rVV10 in our DFT code, of those that learned potentials proposed after 8,140 trial structures. A plasma leaves a layer that is less ordered, and often thicker. Its lattice is r²SCAN+rVV10's, from our DFT code. Its free atoms were relaxed in r²SCAN in VASP, to a largest force of 0.04 eV/Å.", "threshold_in_r²SCAN": {"eV": 5.83, "between_eV": [5.73, 6.045], "found": "where the spare energy vanishes, by interpolation", "the_F_leaves_just_above_it_as": "F", "ratio_to_the_frozen_removal_energy": 1.02}, "doubts": ["Some of these results are doubtful; see the notes after them."], "the_kicked_atoms": {"about": "In r²SCAN, before the kick. Bonds are judged by distance, up to 1.25 times the covalent radii's sum, but none is counted between a compound's cations, and only one for an H on a non-metal. Bader's charges scatter by about 0.1 e between like atoms.", "kicked_mass_Da": 19.0, "depth_of_the_F_under_the_highest_atom_Å": 0.0, "bonds_to_the_rest_Å": {"F–Mo": [2.14, 2.14]}, "Bader_charges_e": {"the_kicked_F": -0.69, "mean_of_the_atoms_that_hold_it": {"Mo": 0.24}}, "the_slab's_moment_μB": 9.54}, "frozen_removal_energy": {"about": "The energy to take the kicked atoms far away with every atom frozen, theirs and the slab's, as single points on the r²SCAN structure. The slab and the free atoms are each neutral, and each the lowest that a few starting spins led to. The other methods start from r²SCAN's electronic states, and only rVV10 has long-range dispersion. Nothing relaxes, so it's more than a desorption energy.", "eV": {"r²SCAN": 5.69, "r²SCAN+rVV10": 5.77, "PBEsol": 5.94, "RPBE": 5.24}, "the_methods": "agree that it costs energy", "spread_eV": 0.7, "spread_%_of_r²SCAN's": 12.4, "moments_in_r²SCAN_μB": {"free F": 1, "the slab that is left": 10.45}, "note": "The slab that is left has 0.1 μB in PBEsol and 0.0 μB in RPBE."}, "trials_in_r²SCAN": [{"kick_eV": 5.73, "outcome": "F comes clear, but would fall back", "after_fs": 61, "steps_calculated": 33, "highest_rise_Å": 2.93, "kinetic_energy_along_the_normal_eV": 0.96, "binding_that_remains_eV": 1.15, "spare_eV": -0.1, "drift_of_the_total_energy_%_of_the_kick": -1.6}, {"kick_eV": 6.045, "outcome": "F leaves", "after_fs": 56, "steps_calculated": 33, "highest_rise_Å": 2.94, "kinetic_energy_along_the_normal_eV": 1.33, "binding_that_remains_eV": 1.15, "spare_eV": 0.22, "drift_of_the_total_energy_%_of_the_kick": -0.7}, {"kick_eV": 8.267, "outcome": "F leaves", "after_fs": 41, "steps_calculated": 33, "highest_rise_Å": 2.95, "kinetic_energy_along_the_normal_eV": 3.59, "binding_that_remains_eV": 1.15, "spare_eV": 2.46, "drift_of_the_total_energy_%_of_the_kick": -0.3}], "the_slowest_flight_that_left": {"about": "In r²SCAN, after the kick of 6.045 eV. The rise, the kinetic energy and the pull are along the normal, for the centre of mass of the kicked atoms with any ligands that hung on them, less any that have broken away. Their moment is that within the PAW spheres, which hold only part of it.", "columns": ["fs", "rise_Å", "kinetic_energy_eV", "the_cell's_potential_energy_eV", "pull_back_eV_per_Å", "moment_μB"], "rows": [[7.06, 0.54, 5.12, 0.94, 2.65, 0.0], [15.05, 1.07, 3.71, 2.33, 2.43, 0.0], [22.84, 1.51, 2.74, 3.28, 1.89, 0.0], [33.9, 2.04, 1.93, 4.07, 1.07, 0.2], [46.8, 2.58, 1.5, 4.46, 0.64, 0.35]], "hardest_pull_eV_per_Å": 2.75, "at_a_rise_of_Å": 0.63, "as_F_comes_clear": {"angle_from_the_normal_deg": 0, "kinetic_energy_of_its_sideways_motion_eV": 0.0, "kinetic_energy_of_the_slab_eV": 0.09, "largest_move_of_an_atom_of_the_slab_Å": 0.07}}, "least_energy_of_a_particle_that_could_give_the_kick": {"about": "By the kinematics of one elastic head-on collision, from the r²SCAN threshold. They hold only for one direct hit from behind the atom, as by an electron that has crossed a thin foil, and aren't thresholds for a plasma's ions.", "an_ion_eV": {"He": 10.1, "Ne": 5.83, "Ar": 6.67, "Kr": 9.67, "Xe": 13.2}, "an_electron_keV": 48.2}, "tests_of_the_method": {"The frozen removal energy in r²SCAN on a shifted 4×4 mesh": {"eV": 5.68, "difference_eV": -0.01, "difference_%": -0.2}}, "structure": {"about": "In Å, with atoms counted from 0.", "cell": [[8.893, 0.0, 0.0], [0.0, 8.893, 0.0], [0.0, 0.0, 24.8]], "symbols": ["Mo", "Mo", "Mo", "Mo", "Mo", "Mo", "Mo", "Mo", "Mo", "Mo", "Mo", "Mo", "Mo", "Mo", "Mo", "Mo", "Mo", "Mo", "Mo", "Mo", "Mo", "Mo", "Mo", "Mo", "Mo", "Mo", "F", "Mo", "Mo", "Mo", "Mo", "Mo", "Mo", "Mo", "Mo", "Mo", "Mo", "F", "Mo", "Mo", "Mo", "Mo", "Mo", "Mo", "Mo", "Mo", "Mo", "Mo", "F", "Mo", "Mo", "Mo", "Mo", "Mo", "Mo", "Mo", "Mo", "Mo", "Mo", "F"], "positions": [[0.0, 2.223, 2.0], [2.223, 4.446, 2.0], [0.0, 6.67, 2.0], [2.223, 0.0, 2.0], [4.446, 2.223, 2.0], [6.67, 4.446, 2.0], [4.446, 6.67, 2.0], [6.67, 0.0, 2.0], [0.0, 0.0, 3.572], [2.223, 2.223, 3.572], [0.0, 4.446, 3.572], [2.223, 6.67, 3.572], [4.446, 0.0, 3.572], [6.67, 2.223, 3.572], [4.446, 4.446, 3.572], [6.67, 6.67, 3.572], [0.0, 6.67, 5.11], [0.0, 2.223, 5.11], [0.0, 4.446, 6.724], [0.0, 0.0, 6.718], [0.014, 2.21, 8.247], [-0.014, 6.683, 8.247], [0.0, 0.0, 9.897], [0.0, 4.447, 9.836], [0.02, 6.648, 11.295], [-0.021, 2.242, 11.295], [-1.112, 3.334, 12.773], [2.223, 8.893, 5.11], [2.223, 4.446, 5.11], [2.223, 6.67, 6.724], [2.223, 2.223, 6.718], [2.237, 4.433, 8.248], [2.209, 8.906, 8.247], [2.223, 2.224, 9.896], [2.223, 6.669, 9.836], [2.243, 8.874, 11.295], [2.204, 4.466, 11.295], [1.111, 5.557, 12.773], [4.446, 11.116, 5.11], [4.447, 6.669, 5.11], [4.446, 8.892, 6.724], [4.446, 4.446, 6.718], [4.46, 6.656, 8.247], [4.433, 11.129, 8.248], [4.447, 4.446, 9.897], [4.446, 8.893, 9.836], [4.465, 11.096, 11.295], [4.425, 6.689, 11.295], [3.334, 7.781, 12.772], [6.669, 4.447, 5.11], [6.67, 0.0, 5.11], [6.67, 2.223, 6.724], [6.669, -2.223, 6.718], [6.683, -0.014, 8.247], [6.656, 4.46, 8.248], [6.669, -2.223, 9.897], [6.67, 2.223, 9.836], [6.69, 4.427, 11.295], [6.649, 0.021, 11.295], [5.557, 1.111, 12.773]], "held_atoms": [0, 1, 2, 3, 4, 5, 6, 7, 8, 9, 10, 11, 12, 13, 14, 15], "kicked_atoms": [26], "direction_of_the_kick": [0, 0, 1], "moves_of_over_0.2_Å_by_the_end_of_the_trial_at_6.045_eV": {"F 26": [0.0, 0.0, 2.94]}}, "notes_on_the_results": {"doubts": ["At 5.73 eV much binding remained where the trajectory stopped, 1.15 eV (20% of the kick). That usually means that the fragment still shares charge with the slab, which r²SCAN exaggerates. Any further loss to the slab is neglected.", "At 6.045 eV much binding remained where the trajectory stopped, 1.15 eV (19% of the kick). That usually means that the fragment still shares charge with the slab, which r²SCAN exaggerates. Any further loss to the slab is neglected.", "r²SCAN gives this metal's slab magnetic moments, which the real one probably lacks."]}, "run_times": ["r²SCAN relaxation in VASP (60 atoms): 2,173 s on 32 vCPUs (AMD EPYC).", "single point in VASP (r²SCAN), 7 runs (59 to 60 atoms): 1,447 to 4,749 s each on 32 vCPUs (AMD EPYC, Intel Xeon).", "single points of a free atom or molecule in VASP, in several spin states (r²SCAN) (1 atoms): 45 s on 16 vCPUs (AMD EPYC).", "a leg of a r²SCAN trajectory in VASP, 8 runs (60 atoms): 3,656 to 6,620 s each on 32 vCPUs (AMD EPYC).", "single points in VASP (r²SCAN, r²SCAN+rVV10, PBEsol, RPBE), 2 runs (59 to 60 atoms): 2,282 to 3,262 s each on 32 vCPUs (AMD EPYC).", "single points of a free atom or molecule in VASP, in several spin states (r²SCAN, r²SCAN+rVV10, PBEsol, RPBE) (1 atoms): 59 s on 16 vCPUs (AMD EPYC).", "r²SCAN single point in VASP, with Bader's charges by critic2 (60 atoms): 1,683 s on 32 vCPUs (AMD EPYC)."]}